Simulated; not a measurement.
{"formula": "Na2Tl7", "space_group": "P-31m", "property": "optical response and colour of a metal", "method": {"name": "r²SCAN", "program": "dft", "known_error": "In our tests on 21 metals, its reflectance near 633 nm missed the measured one by 4 percentage points in the median, but by 19 to 28 in copper, TiN and AuAl₂, and in an earlier test by 38 in VN."}, "notes": ["The spectrum is that of independent particles, without local fields or spin–orbit coupling. The free electrons' damping isn't calculated, but taken as 0.1 eV. The transitions between bands are smeared by 0.1 eV, and their lifetimes, which would smooth peaks and dips, are left out.", "A reflectance is a flat surface's at normal incidence, and the colour is that of its mirror reflection in daylight. They and ε are means over polarisations. The film is free-standing and has that mean ε, and the sunlight is AM1.5G. The sphere is far smaller than the wavelength, and a value for a range is a mean over photon energy.", "The lowest plasmon is taken as the first energy at which ε₁ rises through zero with an ε₂ under 2, or under 5 if that zero is sharp. The strongest peak of energy loss can lie far higher. Over 8 eV ε₁ often grazes zero, so the plasmon can be many eV wide, and another zero could have counted. Its energy hasn't been tested against measurement."], "values": {"unscreened_plasma_energy_of_free_electrons_eV": 5.01, "least_unscreened_plasma_energy_over_polarisations_eV": 4.34, "polarisation_of_plasmon_and_onset": "across c", "lowest_plasmon_eV": 9.98, "interband_onset_eV": null, "reflectance_percent": {"450 nm": 75, "550 nm": 78, "633 nm": 78, "650 nm": 78}, "permittivity_at_633_nm": {"ε1": -20, "ε2": 16}, "interband_ε2": {"0.5 eV": 110, "0.75 eV": 89, "1 eV": 60, "1.25 eV": 35, "1.5 eV": 27, "2 eV": 15, "3 eV": 6.3, "5 eV": 2.9}, "plasmonic_quality_−ε1/ε2_at_633_nm": 1.3, "colour_CIELAB": {"L*": 91, "a*": -1, "b*": 2, "C*": 2}, "sunlight_absorbed_by_an_opaque_piece_percent": 21, "daylight_through_a_10_nm_film_percent": 25, "width_of_hyperbolic_range_eV": 0.0, "absorption_of_a_small_sphere_in_water_um2_per_um3": {"400 to 700 nm": 13, "700 to 1350 nm": 2.4}, "mean_interband_ε2_from_800_to_2500_nm": 62}, "structure": {"cell": {"a": 6.032, "c": 8.197}, "sites": [["Na", "2c", "1/3", "2/3", 0], ["Tl", "1a", 0, 0, 0], ["Tl", "6k", 0.3336, 0, 0.3316]], "relaxed_in": "r²SCAN", "starting_structure": "a calculated one from the Alexandria database"}, "ground_state": {"method": "r²SCAN", "program": "dft", "energy_above_hull_meV_per_atom": 22, "magnetic_order": "none"}, "notes_on_the_results": {"notes": ["The free electrons' plasma energy is 5.01 eV (5.3 across c and 4.3 along c). The plasmon is given for light polarised across c, where the crystal conducts best. With the transitions between bands, the lowest plasmon lies at 9.98 eV, where that polarisation's ε₁ rises through zero and ε₂, with the free electrons' part, is 0.44.", "Up to 8 eV, the mean ε₂ of the transitions between bands has a local peak of 3.2 at 4.7 eV. For light polarised across c, the ε₂ of the transitions between bands is already over 1 at 0.3 eV, the lowest energy that is looked at, so no onset is given. A clear window, in which it stays under 1 just above the plasmon, is looked for only where the plasmon lies under 5 eV.", "At 633 nm, depending on the polarisation, it reflects 77% across c and 79% along c, a contrast of 2 points.", "Between 0.5 and 5 eV, a small sphere of it in water absorbs with its most prominent peak at 4.27 eV, where its cross-section for each volume is 202 μm² per μm³ and ε is −3.3 + 2.1i for the polarisation that absorbs most. The sphere's plasmon needs ε₁ near −3.5 and a small ε₂."]}, "run_times": {"this_property": ["r²SCAN single point with independent-particle optics (9 atoms, 294 k-points, 128 bands, k·p interpolation between the k-points): 2.0 min on 4 vCPUs (Intel Xeon)."]}}